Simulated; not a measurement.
{"subject": "Diffusion of one Al adatom on Ge(100)-(2×1), with one H on each dimer atom", "series": ["Adatoms on Ge(100)-(2×1), with one H on each dimer atom, in which the adatom changes"], "substrate": "The cell has Ge₅₆H₂₄ and one adatom, in 11.31 × 11.31 Å at 90°, and is 26.2 Å high. The slab was cut from the bulk crystal, with 7 atomic layers and an H-capped back. The lowest 2 layers and their H are held. Its lattice constants are r²SCAN+rVV10's. The clean slab was relaxed in each semilocal method, also from one random shake, which found nothing lower by over 0.02 eV.", "method": {"r²SCAN+rVV10": "Plane-wave PAW in the DFT code, with a cutoff of 510 eV (the middle of a smooth one), 2 × 2 k-points shifted off Γ, Gaussian smearing of 0.01 eV extrapolated to zero, and a dipole correction. Spin is collinear, with a free moment. Each site and saddle is converged to 0.03 eV/Å on DFT's own forces, and each saddle's DFT curvature along its path is negative or nearly zero, unless a doubt says otherwise. Forces had an SCF tolerance of 1e-6 eV an atom, which is looser than the default. Each energy had the default, and the program's search for lower electronic states.", "rev-vdW-DF2": "Converged in the same way in the same cell, with a cutoff of 510 eV. Its points began at r²SCAN+rVV10's, and it had no search of its own for other sites or paths.", "PBEsol": "Converged in the same way in the same cell, with a cutoff of 510 eV. Its points began at r²SCAN+rVV10's, and it had no search of its own for other sites or paths.", "HSE06+D3(BJ)": "Single points on r²SCAN+rVV10's structures, at 510 eV, with the search for lower electronic states. D3 has its published weights, under which its coefficients can jump along a path, so the barriers are HSE06's without it. Only each route's highest saddle was repeated.", "search": "The learned potential PET-MAD-S v1.6.0, corrected to this case's 984 r²SCAN+rVV10 points, proposed the structures. From 16 unlike places it found 24 sites and traced 83 paths between sites. Exchange with the surface's atoms isn't covered. Every energy here is DFT's, but which sites a saddle joins, and the stability of each point in other directions, rest on that corrected potential. Two uncorrected potentials also relaxed starts on and between the surface's caps. DFT tried 4 proposals of theirs, which gave no site under the lowest until then. Further rounds let routes stop at minima beneath the surface that lie above the lowest site, but DFT converged no lower route, so the sites and routes are the earlier rounds'.", "left_out": "The energies have no zero-point or thermal part, and no spin–orbit coupling. The cell is neutral, and the surface has no defects but those named."}, "known_errors": ["Against 87 measured barriers on flat faces, mostly of metals, r²SCAN+rVV10's median error is 26% (0.08 eV), more often too high than too low, which misses our mark of 20%. Between cases that share an adatom or a substrate and differ by over 0.1 eV, it has the right order in 169 of 186 pairs, with a mean error of 47% of the mean difference. The measurements have errors too, and those of different laboratories sometimes differ severalfold. Only 9 of them aren't on metals (Ge(001), Si(001), TiO2(110), graphene), and there the median error is 31% (0.09 eV), or 26% in PBEsol.", "Against 26 measured adsorption energies of metal atoms, nearly all on metals, r²SCAN+rVV10's median error is 26% (0.53 eV; always guessing the measured median gives 15%), and it binds too strongly in 21. That misses our mark of 10%.", "A harder search from other starts, begun on another potential, was made for 19 random cases of this sort (4 slower ones, on the less symmetric faces above all, had not ended, and may do worse). It changed 1 of 18 barriers by over 0.03 eV (+0.12 eV), and 3 more had a value in only one of the searches. Rearranged structures are only met by chance, and it met one over 0.1 eV below the usual search's lowest in 4 of those cases. In one its lowest site was 0.1 eV (3%) lower.", "Thicker or wider slabs of this sort weren't tried with an adatom."], "meanings": "An adsorption energy is from the clean slab and the free atom, and is negative where the atom binds. A barrier for hopping is the highest saddle on the lowest route that was found from the adatom's lowest site to a copy of it, less that site's energy. A structure counts as rearranged, and not as a site, if an atom of the slab has left its place, or if the adatom lies over 2 Å below where it would touch the slab from above (by covalent radii). Hydrogen isn't counted in that height, and at a site the hydrogens may have turned, and one may have left its atom, by up to 4.2 Å.", "doubts": ["Some of these results are doubtful; see the notes after them."], "energies_eV": {"barrier for hopping, in the easiest direction": {"r²SCAN+rVV10": 0.747, "rev-vdW-DF2": 0.59, "HSE06": 0.741}, "adsorption energy": {"r²SCAN+rVV10": -2.211, "rev-vdW-DF2": -2.039, "HSE06+D3(BJ)": -2.178}, "adsorption energy in the rearranged structure": {"r²SCAN+rVV10": -2.287}}, "not_found": ["PBEsol lacks a value where a point relaxed away to another place.", "r²SCAN+rVV10 has no barrier for hopping in any other direction, as it didn't converge on a saddle at the top of the path."], "agreement_between_methods": ["The barrier for hopping spans 0.157 eV among these 3 methods, or 23% of their mean size.", "The adsorption energy spans 0.172 eV among these 3 methods, or 8% of their mean size.", "They agree on the sign of each energy that more than one of them gives."], "routes_in_r²SCAN+rVV10": {"barrier for hopping, in the easiest direction": "The route runs along the dimer rows. On the corrected potential the route has 7 moves, of 1.7, 0.3, 1.7, 0.2, 0.1, 0.2 and 0.2 Å, and advances by (-2.8, -2.8) Å. A move of under 0.3 Å is the surface's own rearrangement, such as a dimer's flip. At its highest saddle it is mostly the surface's atoms that move."}, "sites_and_saddles_in_r²SCAN+rVV10": {"lowest site": {"nearest_neighbours_A": "1 H at 1.58, 1 Ge at 2.44, 1 Ge at 2.45", "height_over_the_clean_slab's_outermost_atom_A": 0.12, "most_displaced_atom_of_the_slab": "H, by 2.59 Å, with its neighbours 1 Al at 1.58 Å", "adatom's_Bader_charge_e": 1.97, "adatom's_Hirshfeld_moment_muB": 0.07, "cell's_moment_muB": 1.0, "highest_filled_and_lowest_empty_level_at_the_sampled_k_points_from_the_vacuum_eV": {"r²SCAN+rVV10": [-4.87, -4.05], "HSE06+D3(BJ)": [-5.02, -3.86]}, "atoms_around_the_adatom_A": "Al 0.00 0.00 0.00; H 0.43 0.41 1.47; Ge -1.65 1.17 -1.37; Ge 1.16 -1.66 -1.39; H 2.16 -2.62 -0.71; Ge 2.52 -0.20 -2.83; Ge -0.24 2.54 -2.82; H 3.82 1.34 -0.13; H 1.31 3.84 -0.13; Ge -0.29 -3.00 -2.82; Ge -3.02 -0.25 -2.81; Ge 3.45 1.70 -1.58; Ge 1.67 3.47 -1.58"}, "saddle of the hop in the easiest direction": {"energy_over_the_lowest_site_eV": 0.747, "nearest_neighbours_A": "1 H at 1.59, 1 H at 1.90, 1 Ge at 2.42", "height_over_the_clean_slab's_outermost_atom_A": 0.49, "most_displaced_atom_of_the_slab": "H, by 2.80 Å, with its neighbours 1 Al at 1.59 Å", "adatom's_Bader_charge_e": 1.79, "adatom's_Hirshfeld_moment_muB": 0.25, "cell's_moment_muB": 1.0, "highest_filled_and_lowest_empty_level_at_the_sampled_k_points_from_the_vacuum_eV": {"r²SCAN+rVV10": [-4.33, -3.79], "HSE06+D3(BJ)": [-4.34, -3.64]}, "adatom's_rough_share_of_the_motion_along_the_path": 0.2, "atoms_around_the_adatom_A": "Al 0.00 0.00 0.00; H 0.41 -0.14 1.53; H -1.72 -0.71 -0.41; Ge 0.53 1.49 -1.83; H 2.75 -0.76 -0.52; Ge 2.33 -0.34 -1.96; Ge -2.10 -1.36 -1.93; Ge -1.16 0.46 -3.28; H 0.02 -3.52 -0.49; Ge -0.37 -3.16 -1.94; Ge 1.46 -2.23 -3.23"}, "other site 1": {"energy_over_the_lowest_site_eV": 0.108, "nearest_neighbours_A": "2 Ge at 2.47", "height_over_the_clean_slab's_outermost_atom_A": 0.19, "most_displaced_atom_of_the_slab": "H, by 1.69 Å, with its neighbours 1 Ge at 1.54 Å", "adatom's_Bader_charge_e": 1.15, "adatom's_Hirshfeld_moment_muB": 0.61, "cell's_moment_muB": 1.0, "highest_filled_and_lowest_empty_level_at_the_sampled_k_points_from_the_vacuum_eV": {"r²SCAN+rVV10": [-4.71, -3.63]}, "atoms_around_the_adatom_A": "Al 0.00 0.00 0.00; Ge -1.19 1.60 -1.45; Ge 1.60 -1.19 -1.45; H 2.57 -2.19 -0.78; H -2.19 2.57 -0.78; Ge -2.57 0.17 -2.89; Ge 0.17 -2.57 -2.89; H -3.88 -1.36 -0.19; H -1.36 -3.88 -0.19; Ge 0.24 2.98 -2.88; Ge 2.98 0.24 -2.88"}, "rearranged structure": {"energy_over_the_lowest_site_eV": -0.077, "nearest_neighbours_A": "2 H at 1.59, 2 Ge at 2.51", "height_over_the_clean_slab's_outermost_atom_A": 0.67, "most_displaced_atom_of_the_slab": "H, by 2.67 Å, with its neighbours 1 Al at 1.59 Å", "adatom's_Bader_charge_e": 2.17, "adatom's_Hirshfeld_moment_muB": 0.04, "cell's_moment_muB": 1.0, "highest_filled_and_lowest_empty_level_at_the_sampled_k_points_from_the_vacuum_eV": {"r²SCAN+rVV10": [-5.22, -4.77]}, "atoms_around_the_adatom_A": "Al 0.00 0.00 0.00; H 1.00 1.00 0.71; H -1.00 -1.01 0.70; Ge 1.05 -1.04 -2.03; Ge -1.04 1.05 -2.03; Ge -0.05 -2.75 -3.38; Ge 2.76 0.06 -3.38; Ge -2.76 -0.05 -3.38; Ge 0.05 2.76 -3.38"}}, "clean_surface": {"band_edges_on_a_Γ_centred_2x2_mesh_from_the_vacuum_eV": {"r²SCAN+rVV10": [-4.9, -3.54], "HSE06+D3(BJ)": [-5.07, -3.34]}, "the_same_at_the_k_points_of_the_adatom's_runs,_which_can_miss_the_edges": {"r²SCAN+rVV10": [-4.93, -3.54], "HSE06+D3(BJ)": [-5.11, -3.32]}}, "free_atom": {"moment_muB": {"r²SCAN+rVV10": 1.0, "rev-vdW-DF2": 1.0, "PBEsol": 1.0, "HSE06+D3(BJ)": 1.0}}, "notes_on_the_results": {"doubts": ["The search in r²SCAN+rVV10 ended with a site or path that DFT hadn't converged and that might change a barrier.", "r²SCAN+rVV10 converged on a lower saddle than the one given, which the search's last paths don't include, so it may have missed a lower route.", "The search met a structure in which the atom has gone beneath the surface, or displaced or reacted with its atoms, and which is 0.08 eV lower in r²SCAN+rVV10. So any barriers are those of a metastable adatom, and the barrier to that structure, which wasn't calculated, may be lower.", "In r²SCAN+rVV10 a path between sites that is lower than the hop leads down into a rearranged structure, on the corrected potential. It wasn't counted as a hop, so the atom may well sink or react before it hops, and no rates are given.", "At the lowest site one Ge–H bond has gone from 1.54 to 3.60 Å, with that H 1.58 Å from the adatom. So the adsorption energy includes a partial or whole reaction with the surface, and a hop may break and remake such bonds. Routes on which the atom carries that H away weren't counted, and may be far easier."]}, "run_times": ["r²SCAN+rVV10 relaxation of a clean slab (80 atoms): 104 s on 16 vCPUs (AMD EPYC).", "search for sites and paths on the learned potential PET-MAD-S v1.6.0 (81 atoms): 214 s on 8 vCPUs (AMD EPYC).", "r²SCAN+rVV10 single points that steer the search in the DFT code, 52 runs (81 atoms): 73 to 366 s each on 16 vCPUs (AMD EPYC, AMD EPYC 9755, Intel Xeon, Intel Xeon 6975P-C, Intel Xeon Platinum 8375C, Intel Xeon Platinum 8488C).", "search for sites and paths on the learned potential PET-MAD-S v1.6.0, corrected to the DFT points so far, 2 runs (81 atoms): 2,243 to 5,246 s each on 8 vCPUs (AMD EPYC).", "r²SCAN+rVV10 points that settle a minimum, and its search for lower states, in the DFT code, 7 runs (81 atoms): 366 to 2,230 s each on 16 vCPUs (AMD EPYC, Intel Xeon).", "r²SCAN+rVV10 points that settle a saddle, and its search for lower states, in the DFT code, 13 runs (81 atoms): 216 to 5,336 s each on 16 vCPUs (AMD EPYC, Intel Xeon).", "search for sites and paths on the learned potential PET-MAD-S v1.6.0, corrected to the DFT points so far, 23 runs (81 atoms): 1,303 to 6,012 s each on 16 vCPUs (AMD EPYC, Intel Xeon).", "search for sites between the caps, on the learned potential PET-MAD-S v1.6.0 (81 atoms): 58 s on 16 vCPUs (AMD EPYC).", "search for sites between the caps, on the learned potential PET-OMat-S v1.0.0 (81 atoms): 61 s on 16 vCPUs (AMD EPYC).", "r²SCAN+rVV10 points that settle a saddle, and its search for lower states, in the DFT code, 61 runs (81 atoms): 30 to 188 s each on one H100.", "r²SCAN+rVV10 single points that steer the search in the DFT code, 131 runs (81 atoms): 9 to 34 s each on one H100.", "r²SCAN+rVV10 points that settle a minimum, and its search for lower states, in the DFT code, 17 runs (81 atoms): 33 to 85 s each on one H100.", "r²SCAN+rVV10 single point of a clean slab, with the search for lower states, in the DFT code (80 atoms): 138 s on 16 vCPUs (AMD EPYC).", "r²SCAN+rVV10 states of a free atom in the DFT code (1 atoms): 249 s on 8 vCPUs (AMD EPYC).", "r²SCAN+rVV10 single point of a clean slab, for its band edges, in the DFT code (80 atoms): 9 s on one H200.", "rev-vdW-DF2 relaxation of a clean slab, 2 runs (80 atoms): 44 to 374 s each on 16 vCPUs (AMD EPYC 9755, Intel Xeon 6975P-C).", "rev-vdW-DF2 single point of a clean slab, with the search for lower states, in the DFT code (80 atoms): 160 s on 16 vCPUs (AMD EPYC).", "rev-vdW-DF2 states of a free atom in the DFT code (1 atoms): 164 s on 8 vCPUs (AMD EPYC).", "rev-vdW-DF2 points that settle a minimum, and its search for lower states, in the DFT code, 3 runs (81 atoms): 55 to 69 s each on one H100.", "rev-vdW-DF2 points that settle a saddle, and its search for lower states, in the DFT code (81 atoms): 65 s on one H100.", "PBEsol relaxation of a clean slab, 2 runs (80 atoms): 28 to 129 s each on 16 vCPUs (Intel Xeon).", "PBEsol single point of a clean slab, with the search for lower states, in the DFT code (80 atoms): 98 s on 16 vCPUs (Intel Xeon).", "PBEsol states of a free atom in the DFT code (1 atoms): 78 s on 8 vCPUs (AMD EPYC).", "PBEsol points that settle a minimum, and its search for lower states, in the DFT code, 3 runs (81 atoms): 38 to 50 s each on one H100.", "PBEsol points that settle a saddle, and its search for lower states, in the DFT code (81 atoms): 45 s on one H100.", "HSE06+D3(BJ) single point of a clean slab, with the search for lower states, in the DFT code (80 atoms): 1,901 s on 32 vCPUs (AMD EPYC 9755).", "HSE06+D3(BJ) states of a free atom in the DFT code (1 atoms): 80 s on 8 vCPUs (AMD EPYC).", "HSE06+D3(BJ) single point of a clean slab, for its band edges, in the DFT code (80 atoms): 112 s on 32 vCPUs (AMD EPYC 9755).", "HSE06+D3(BJ) single points, with the search for lower states, in the DFT code (81 atoms): 91 s on one H100."]}